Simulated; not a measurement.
{"formula": "LaPTe", "space_group": "Pnma", "property": "relaxed structure and formation energy", "method": {"name": "r²SCAN+rVV10", "program": "dft"}, "notes": ["A learned potential took the relaxation's first steps, and DFT finished it. No distortion of lower symmetry was looked for, except any that an order of spins or orbitals brings, so the crystal may be unstable against one.", "The values with spin–orbit coupling rest on a further run, with no atom moved. All the others leave it out.", "The hull is built from a list of measured and predicted phases of these elements, in the same method. Most of those were relaxed by a learned potential and then loosely by DFT, which in a few left the potential's cell as it was.", "A label such as La1 counts that element's sites, in the structure's order.", "The formation energy is relative to double hcp La, black P (measured enthalpies usually start from red P or else from white P, which lies higher) and trigonal Te.", "Without spin–orbit coupling, a narrow gap in r²SCAN+rVV10 of a compound of Sb, Te, Hg or Tl can be too wide as well as too narrow."], "caution": "Some of these results are doubtful; see the notes after them.", "values": {"formation_energy_eV_per_atom": -1.472, "energy_above_hull_meV_per_atom": 15, "cohesive_energy_eV_per_atom": 4.9, "band_gap_eV": 0.67, "gap_is_direct": false, "least_direct_gap_eV": 0.76, "density_g_per_cm3": 5.87, "volume_Å3_per_atom": 28.04, "magnetic_order": "none", "formation_energy_with_spin_orbit_eV_per_atom": -1.469, "band_gap_with_spin_orbit_eV": 0.6, "least_direct_gap_with_spin_orbit_eV": 0.75, "dimensions_of_bonding": 3, "is_polar": false, "nearest_neighbours_Å": {"P–P": 2.27, "La–P": 2.97, "La–Te": 3.14}, "neighbours": {"La1": "5 Te at 3.19 to 3.49 Å and 4 P (2 at 3.29 and 2 at 3.38 Å)", "La2": "4 P (2 at 2.97 and 2 at 3.31 Å) and 5 Te at 3.14 to 3.37 Å", "P": "2 P at 2.27 and 2.29 Å (108° apart) and 4 La at 2.97 to 3.38 Å", "Te1": "5 La at 3.15 to 3.49 Å", "Te2": "5 La at 3.14 to 3.37 Å"}, "lowest_mixture_of_other_formulas": [{"formula": "La2Te3", "space_group": "Pnma", "share_of_atoms": 0.556, "formation_energy_eV_per_atom": -1.885, "structure_is_by_analogy": true}, {"formula": "LaP5", "space_group": "P2_1/m", "share_of_atoms": 0.222, "formation_energy_eV_per_atom": -0.697, "structure_is_from": "the Materials Project"}, {"formula": "LaP2", "space_group": "Cc", "share_of_atoms": 0.222, "formation_energy_eV_per_atom": -1.285, "structure_is_from": "the Materials Project"}], "energy_above_that_mixture_meV_per_atom": 15}, "structure": {"cell": {"a": 6.116, "b": 5.981, "c": 18.394}, "sites": [["La", "4c", 0.0194, 0.25, 0.1192], ["La", "4c", 0.4775, 0.25, 0.863], ["P", "8d", 0.176, 0.0584, 0.5035], ["Te", "4c", 0.0183, 0.25, 0.3088], ["Te", "4c", 0.4807, 0.25, 0.6796]], "relaxed_in": "r²SCAN+rVV10", "before_relaxation": {"source": "a calculated one from the Alexandria database", "space_group": "Pnma", "cell": {"a": 6.133, "b": 5.997, "c": 18.454}, "sites": [["La", "4c", 0.0185, 0.25, 0.1191], ["La", "4c", 0.4773, 0.25, 0.8639], ["P", "8d", 0.1764, 0.0584, 0.5034], ["Te", "4c", 0.0173, 0.25, 0.3087], ["Te", "4c", 0.4803, 0.25, 0.6799]]}}, "notes_on_the_results": {"notes": ["With a gap as narrow as this crystal's, r²SCAN+rVV10 can put the wrong valley lowest, as it does in Ge.", "Through its 4 P and 5 Te, each La shares faces with 4 La, edges with 8 La, and corners with 4 La.", "Learned potentials relaxed some other structures of this formula and put them higher, and DFT didn't calculate them, so one may still be lower.", "The relaxed crystal is itself among the listed phases, one built by analogy with a form of LaPS.", "No moments survive from a start with parallel spins.", "The band gap is indirect, from a point near k = (0.39, 0.28, 0.45) to the zone-boundary point k = (0.5, 0, 0). The least direct gap lies at a point near k = (0.45, 0, 0). Here k is in the reciprocal axes of the conventional cell."], "on_the_method": {"known_error": "On compounds with a large volume per atom in our tests, it missed measured formation enthalpies by 0.06 eV per atom and volumes by 1.7% on average. Its competing phases and elements may have used any of our builds. Put on one zero, their energies agreed within 0.13 meV per atom in nine of ten, but about one magnetic run in fifty ended in another state."}}, "run_times": {"relaxation_and_ground_state": ["The learned potential PET-MAD, first guess at the structure, which DFT may not use (24 atoms): 11 s on 4 vCPUs (Intel Xeon).", "r²SCAN+rVV10 single point, 2 runs (24 atoms): 23 s (18 k-points) and 30 s (12 k-points, spin-polarised) on 4 vCPUs (AMD EPYC).", "r²SCAN+rVV10 single point, 2 runs (24 atoms): 17 s (72 k-points) and 20 s (96 k-points) on 16 vCPUs (AMD EPYC).", "r²SCAN+rVV10 relaxation (24 atoms, 32 k-points, 7 steps): 23 s on 16 vCPUs (AMD EPYC).", "r²SCAN+rVV10 single point with band energies, 3 runs (24 atoms, 32 k-points): from 19 s (bands at 29 k-points) to 37 s (bands at 71 k-points) on 16 vCPUs (AMD EPYC), summing to 82 s.", "r²SCAN+rVV10+SOC single point with band energies (24 atoms, 18 k-points, bands at 16 k-points): 46 s on 16 vCPUs (AMD EPYC).", "Together these used 54 vCPU-minutes."]}}